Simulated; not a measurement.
{"formula": "LaAgSb2", "space_group": "P4/nmm", "property": "the elastic constants, and the bulk, shear and Young's moduli, in a hybrid", "method": {"name": "small strains in a hybrid, starting from the crystal as relaxed in HSEsol", "program": "dft", "run_in": "HSEsol", "as_run": ["The DFT code strained the relaxed crystal in HSEsol. Its stresses are corrected for a coarse k-mesh by runs of r²SCAN. r²SCAN has next to no gap there, so a second coarse mesh checks that correction."], "in_general": "The crystal is strained slightly along each independent direction, in the hybrid that relaxed it and its own magnetic order. Each cell's atoms are relaxed on a coarse k-mesh, and r²SCAN's change of stress on a fine one corrects for that, except in a magnetic or correlated insulator, or where a strain nearly closes r²SCAN's gap. The moduli are Hill's means at 0 K. The DFT code relaxes the crystal and each strained cell's atoms, and gives the stresses. Our own scripts combine them and fit the constants.", "caveats": ["Those differ slightly, which adds to the error of any difference between the runs, and can by itself fail a check."]}, "structure": {"origin_choice": 2, "cell": {"a": 4.349, "c": 10.853}, "sites": [["La", "2c", 0.25, 0.25, 0.2601], ["Ag", "2a", 0.75, 0.25, 0], ["Sb", "2b", 0.75, 0.25, 0.5], ["Sb", "2c", 0.25, 0.25, 0.8311]], "relaxed_in": "HSEsol", "starting_structure": "a calculated one from the Materials Project"}, "values": {"bulk_modulus_in_GPa": 73, "shear_modulus_in_GPa": 41, "Young's_modulus_in_GPa": 103}, "notes_on_the_results": {"notes": ["The DFT code strained the relaxed crystal in HSEsol. Its stresses are corrected for a coarse k-mesh by runs of r²SCAN. r²SCAN has next to no gap there, so a second coarse mesh checks that correction.", "Elastic constants in GPa (atoms relaxed under strains of about 2%, x along a and y in the plane of a and b): C₁₁ = 135, C₁₂ = 59.5, C₁₃ = 46.9, C₃₃ = 93.2, C₄₄ = 39.6, C₆₆ = 61.7.", "A polycrystal, by Hill's mean: bulk modulus 72.7 GPa, shear modulus 41.0 GPa, Young's modulus 103 GPa, Poisson's ratio 0.26.", "With 147 k-points on the coarse mesh in place of 64, the bulk and shear moduli are 72.7 and 40.1 GPa, and single strains' stiffnesses move by up to 7%.", "Held at HSEsol's lattice and not its own, and with its atoms relaxed, r²SCAN gives a bulk modulus of 79.3 GPa and a shear modulus of 37.3 GPa."], "on_the_method": {"caveats": ["With 147 k-points on the coarse mesh in place of 64, the bulk and shear moduli are 72.7 and 40.1 GPa, and single strains' stiffnesses move by up to 7%."]}}, "run_times": {"this_calculation": ["r²SCAN relaxation in a fixed cell for the elastic constants, 5 runs (8 atoms, 1,792 k-points): from 31 s (3 steps) to 3.3 min (7 steps) on 16 vCPUs (AMD EPYC), summing to 8.8 min.", "HSEsol relaxation in a fixed cell for the elastic constants, 4 runs (8 atoms, 64 k-points): from 1.9 min (3 steps) to 4.7 min (7 steps) on 16 vCPUs (AMD EPYC), summing to 13 min.", "r²SCAN single point for the elastic constants, 8 runs (8 atoms): from 6 s (64 k-points) to 9 s (147 k-points) on 4 vCPUs (AMD EPYC), summing to 61 s.", "r²SCAN single point for the elastic constants, 4 runs (8 atoms, 1,792 k-points): 15 to 33 s each on 16 vCPUs (AMD EPYC), summing to 1.7 min.", "HSEsol single point for the elastic constants, 4 runs (8 atoms, 147 k-points): 2.0 to 12 min each on 16 vCPUs, summing to 19 min.", "Together these used 11 vCPU-hours."]}}